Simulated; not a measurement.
{"formula": "Na2Ti3Cl8", "space_group": "C2/m", "property": "refractive index and optical absorption", "method": {"name": "r²SCAN+U by independent particles, moved to HSE06's gap, without excitons, local fields, phonons or spin–orbit coupling", "program": "dft", "known_error": "We have no test on magnets, and in our tests on 54 other crystals with direct gaps over 1.2 eV, it missed the refractive index measured below the gap by 3% on average."}, "notes": ["In a magnet one shift for all transitions is crude, and those within an ion's own shell, which colour many such crystals, are missing.", "The onsets share the error of HSE06's gap. In our tests on 44 magnetic insulators of 3d metals, HSE06 missed the measured gap, mostly an edge of absorption, by 0.7 eV on average, and was usually too wide.", "The remaining notes are on the crystal's structure and ground state.", "In our tests on five chlorides and bromides, the gap in r²SCAN with a U was up to 1.5 eV too narrow.", "r²SCAN+U can choose the wrong magnetic order, or give one to a crystal that really has none.", "With a U, an order of the d orbitals can distort a crystal far more than it really does."], "caution": "Some of these results are doubtful; see the notes after them.", "structure": {"cell": {"a": 12.961, "b": 7.519, "c": 7.844, "beta": 123.49}, "sites": [["Na", "4i", 0.3412, 0, 0.5262], ["Ti", "2a", 0, 0, 0], ["Ti", "4e", 0.25, 0.25, 0], ["Cl", "4i", 0.0959, 0, 0.7859], ["Cl", "4i", 0.3994, 0, 0.2211], ["Cl", "8j", 0.1605, 0.2384, 0.2216]], "relaxed_in": "r²SCAN+U (U = 1.4 eV on Ti)", "starting_structure": "a measured one from the Crystallography Open Database"}, "values": {"refractive_index_at_long_wavelengths": 1.74, "electronic_permittivity": 3.02, "refractive_index_at_589_nm": 1.78, "refractive_index_at_589_nm_by_polarisation": {"perpendicular to the ab plane": 1.73, "along a": 1.79, "along b": 1.81}, "birefringence_at_long_wavelengths": 0.054, "birefringence_at_589_nm": 0.083, "abbe_number": 19, "onset_of_direct_absorption_at_1_per_μm_eV": 2.9, "onset_above_band_gap_eV": 0.3, "onset_of_direct_absorption_at_10_per_μm_eV": 6.11, "direct_absorption_at_589_nm_per_μm": 0, "efficiency_of_an_ideal_solar_cell_0.5_μm_thick_by_direct_absorption_percent": 3.8}, "ground_state": {"method": "r²SCAN+U", "program": "dft", "energy_above_hull_meV_per_atom": 3, "magnetic_order": "ferrimagnetic", "kind_of_order_is_decided_in_this_method": false}, "notes_on_the_results": {"notes": ["Every transition is moved up by 0.61 eV, which makes the least direct gap 2.81 eV, as in HSE06. The band gap in HSE06 is 2.60 eV, and without a phonon or the flip of a spin nothing is absorbed between the two.", "The transition across r²SCAN+U's least direct gap, at Γ, is forbidden or nearly so: its Kane energy 2|p|²/m is under 0.01 eV. No transition at that point up to 3.0 eV higher has a mean Kane energy of 1 eV.", "Some polarisation reaches 1 per μm at 2.88 eV, but from 3.37 to 3.79 eV none does, and only at 4.71 eV do they all. The first polarisation lies along b and the last nearly perpendicular to the ab plane, 90° apart. In between, the strongest absorption falls back to 0.00 per μm, at 3.51 eV.", "Up to 10 eV, the mean ε₂, smoothed by 0.1 eV, has peaks of 0.46 at 3.0 eV, 0.42 at 4.0 eV, 0.54 at 5.0 eV and 4.5 at 8.2 eV.", "Sunlight (AM1.5G) offers 5.1 mA/cm² above the band gap of 2.60 eV, of which a film 500 nm thick on a mirror, with no reflection at its front, absorbs 1.8 by direct transitions. With only the radiative loss of a perfect absorber with that gap, a film's efficiency would be 3.8%.", "A weaker band lies below the main absorption, and the onset at 1 per μm may be either's.", "The remaining notes are on the crystal's structure and ground state.", "Its volume ends 11% larger than in the measured structure from which it began, which is beyond the usual error.", "The crystal's structure is within 0.1 Å of space group R-3m.", "The crystal's relaxation began in space group R3m with 13 atoms in the primitive cell, and didn't keep that symmetry.", "The magnetic order is undecided, since the lowest states are too close to rank with confidence."]}, "run_times": {"this_property": ["HSE06 single point with band energies (13 atoms, 3×3×3 k-mesh, bands at 5 k-points, spin-polarised): 64 s on 16 vCPUs (AMD EPYC).", "r²SCAN+U single point with independent-particle optics (13 atoms, 5×5×5 k-mesh, 130 bands, k·p interpolation between the k-points, spin-polarised): 62 s on 16 vCPUs (AMD EPYC).", "r²SCAN+U single point with independent-particle optics (13 atoms, 5×5×5 k-mesh, 1 k-point for the optics, 38 empty bands, spin-polarised): 46 s on 16 vCPUs (AMD EPYC).", "Together these used 46 vCPU-minutes."]}}